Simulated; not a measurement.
{"formula": "CrMn2CuN", "space_group": "P-4m2", "property": "magnetic ground state among collinear orders", "method": {"name": "r²SCAN", "program": "dft", "known_error": "On metals of V to Ni other than oxides and halides in our tests, it told rightly whether a magnet has a net moment or is an antiferromagnet in 82 of 96, made strong magnets' net moments 14% too large on average, and gave moments to 13 of 22 that have no magnetic order. Its competing phases and elements may have used any of our builds. Put on one zero, their energies agreed within 0.13 meV per atom in nine of ten, but about one magnetic run in fifty ended in another state."}, "notes": ["The moments are spins alone, and a site's is that within a sphere whose radius is about 0.4 of its atom's shortest bond.", "Plain r²SCAN's moments in the antiferromagnetic metals that we tested were about right where the measured ones are large, but 1 to 2 μB too high where those are about 2 μB or less. Plain r²SCAN also gives moments, small or large, to many metals that have no magnetic order.", "r²SCAN's large moments on Mn made several metals' volumes over 5% too large in our tests."], "caution": "Some of these results are doubtful; see the notes after them.", "values": {"magnetic_order": "antiferromagnetic", "kind_of_order_is_decided_in_this_method": false, "net_moment_μB_per_formula_unit": 0.0, "site_moments_μB": {"Cr": [2.41, -2.41], "Mn": [3.17, -3.17]}, "list_of_orders": [{"order": "Cr opposed to Mn (spins opposed in all of the Cr–Mn pairs at 2.76 Å, none of the Mn–Mn pairs at 2.80 Å, none of the Cr–Cr pairs at 3.85 Å and none of the bridged Mn–Mn pairs at 3.95 Å)", "energy_meV_per_magnetic_atom": -139}, {"order": "the ground state's order (spins opposed in half of the Cr–Mn pairs at 2.76 Å, all of the Mn–Mn pairs at 2.80 Å, all of the Cr–Cr pairs at 3.85 Å and none of the bridged Mn–Mn pairs at 3.95 Å)", "energy_meV_per_magnetic_atom": -124}, {"order": "spins opposed in half of the Cr–Mn pairs at 2.76 Å, none of the Mn–Mn pairs at 2.80 Å, all of the Cr–Cr pairs at 3.85 Å and none of the bridged Mn–Mn pairs at 3.95 Å", "energy_meV_per_magnetic_atom": -92}, {"order": "parallel spins", "energy_meV_per_magnetic_atom": 0}, {"order": "spins opposed in half of the Cr–Mn pairs at 2.76 Å, half of the Mn–Mn pairs at 2.80 Å, all of the Cr–Cr pairs at 3.85 Å and all of the bridged Mn–Mn pairs at 3.95 Å", "energy_meV_per_magnetic_atom": 32}]}, "structure": {"cell": {"a": 3.926, "c": 3.932}, "sites": [["Cr", "1a", 0, 0, 0], ["Mn", "2g", 0, 0.5, 0.4617], ["Cu", "1b", 0.5, 0.5, 0], ["N", "1d", 0, 0, 0.5]], "relaxed_in": "r²SCAN", "starting_structure": "a calculated one from the Alexandria database"}, "ground_state": {"method": "r²SCAN", "program": "dft", "energy_above_hull_meV_per_atom": 99}, "notes_on_the_results": {"notes": ["By their coarse meshes of k-points, the list's energies can be several meV off.", "The crystal's relaxation began in space group P4/mmm with 5 atoms in the primitive cell, and didn't keep that symmetry.", "The magnetic order is undecided, since the runs disagree on how the lowest states rank. One of them has a net moment of 4.3 μB per formula unit, and the values are for another. Spins are opposed in all of the Cr–Mn pairs at 2.67 Å and in all of the Mn–Mn pairs at 2.79 Å. The pairs that N bridges at over 140° are Mn–N–Mn at 3.93 Å (171°), all parallel; and Cr–N–Cr at 3.93 Å (180°), all opposed.", "This is the lowest state found from eight collinear starts. The list's distances and energies, per Cr or Mn atom, are from rougher runs with fewer k-points, on the structure relaxed from parallel spins. With the two compared states relaxed and with the full k-points, this state lies 174 meV per Cr or Mn atom below parallel spins. The order that is lowest in the list was relaxed too, and ended clearly higher. The list leaves out further states, from −35 up."]}}